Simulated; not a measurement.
{"material": "A free film of antipolar orthorhombic (Pbca) HfO2 with (211) faces, 4 layers of cations thick, at its crystal's own lattice, bare", "series": ["A free film of HfO2 with faces that come from the fluorite cube's {111}, 4 layers of cations thick, at its crystal's own lattice, bare. What changes is the phase and its face.", "A free film of antipolar orthorhombic (Pbca) HfO2 with (211) faces, at its crystal's own lattice, bare. What changes is the thickness.", "A free film of a compound in the phase antipolar orthorhombic (Pbca) with (211) faces, 4 layers of cations thick, at its crystal's own lattice, bare. What changes is the compound."], "method": "Plane-wave PAW DFT in VASP 6.6.1, with static nuclei and a 600 eV cutoff, on a neutral periodic film of Hf32O64 with 14 Å of vacuum and a dipole correction. It was cut from the crystal's r²SCAN+rVV10 structure (indexed on a cell of 9.976, 5.215 and 5.042 Å at 90.0°, 90.0° and 90.0°), with a face of 7.254 × 12.335 Å at 88.9°. Energies are on a 1×1 k-mesh that is shifted off Γ. Levels are on a 2×2 one with Γ, which can miss a band's edge, and so are HSE06's energies, as differences from r²SCAN+rVV10's. One-shot HSE06 is HSE06's energy and levels on r²SCAN+rVV10's orbitals, without self-consistency. There is no vibrational energy, substrate or electrode. The learned potential PET-MAD, with an electrostatic term of ours, relaxed 412 arrangements of a face on 1 cut between the layers of cations, with the inside held, and then 23 whole films. It also relaxed 6 starts made from the forms that like films take at another thickness or strain, in a smaller cell or in a like compound. With steps from PET-MAD, r²SCAN+rVV10 relaxed 1 structure. No larger cell was searched, and no other phase unless this film or a like one fell into it. Every atom was free, with no symmetry. The other functionals' values are single points on that structure and on its crystal's. By our own marks, a film keeps its phase if at most a twentieth of its middle layers' bonds break, as few are new, and as vectors they lie within 0.35 Å of the crystal's on average. A bond that moves by over 1.2 Å counts as broken.", "known_errors": ["r²SCAN+rVV10's bare surface energies, as means over Wulff shapes, against 17 measured on oxides, nearly all by calorimetry on powders: 28% off on average (our mark is 25%), and 7 are too large in size; the changes between them are 79% off (mark 50%), and 37 of 49 go the right way. This missed our marks. The measurements disagree too: monoclinic ZrO2 has 3.45 J/m² by its heat of solution (Radha et al., 2009), and 1.93 by that of adsorbing water (Drazin and Castro, 2015).", "r²SCAN+rVV10's shifts of the outer atoms, against 18 from diffraction on TiO2, Al2O3, MgO and ZnO: 64% off on average (our mark is 40%), and 12 are too large in size; 16 of 18 have the right sign. This missed our marks.", "The crystals' ionisation energies in HSE06, one-shot or self-consistent, against 9 from photoemission on oxides and GaN: 7% off on average (our mark is 10%), and 3 are too large in size; the changes between them are 71% off (mark 50%), and 24 of 27 go the right way. This missed our marks.", "A search with twice the effort, from another seed, found a lower form, by over 0.02 J/m², in 0 of 40 bare films that keep their phase. The largest gain was 0.00 J/m², or 0% of their mean surface energy.", "The records give the forms so found, but a film with no such start may have missed as much.", "In PBEsol, Quantum ESPRESSO's energies for each area differ from VASP's by 1.1% on average, in 82 of our bare films.", "On average over the 348 of our bare HfO2 films that had both, one-shot HSE06 differs from self-consistent HSE06 by 0.3% in the energy for each area, +0.05 eV (+0.6%) in the ionisation energy and +0.13 eV (+2.5%) in the gap.", "Another code, our DFT code, with its own PAW files, puts the polar, antipolar and tetragonal crystals' r²SCAN+rVV10 energies over the monoclinic's within 2.1 meV per cation of VASP's, and within 3.5%."], "thickness_at_the_crystal's_density_nm": 1.17, "r²SCAN+rVV10_phase": "Of the 162 bonds that its middle has as cut, it has broken 0, and it has made 0 new. As vectors they lie 0.08 Å from the crystal's. The coordination there is 6.9. So it keeps its phase.", "energies": {"about": "The film's energy over that of its crystal, for the area of its two faces, so it's their mean.", "surface_energy_J_per_m2": {"r²SCAN+rVV10": 1.638, "r²SCAN": 1.377, "PBEsol": 1.298, "LDA": 1.549, "one-shot HSE06": 1.239, "spread_as_percent_of_the_main_value": 24}, "the_compound's_usual_phase": "monoclinic (P2₁/c)", "the_film's_energy_over_that_phase's_crystal_meV_per_cation": {"r²SCAN+rVV10": 595.7, "r²SCAN": 524.6, "PBEsol": 495.4, "LDA": 569.6, "one-shot HSE06": 489.3}, "its_own_crystal's_part_of_that_meV_per_cation": {"r²SCAN+rVV10": 24.0, "r²SCAN": 44.1, "PBEsol": 42.3, "LDA": 28.9, "one-shot HSE06": 56.9}}, "r²SCAN+rVV10_stress": {"about": "The film's stress beyond its crystal's, as the mean of its two faces. It's positive where a face would shrink, and x is along the cell's first axis.", "surface_stress_N_per_m": {"xx": 4.0, "yy": 4.06, "xy": 0.14}}, "levels_eV": {"the_top's_vacuum_over_the_bottom's": {"r²SCAN+rVV10": 0.0, "r²SCAN": 0.0, "PBEsol": 0.0, "LDA": 0.0}, "about_the_edges": "Against the vacuum beside each face. The film's own edges are its last filled and first empty levels, wherever in the film they lie. The crystal's edges are those of the bulk, placed by the mean potential at the middle layers' cations, so they leave out surface states and confinement.", "the_film's_own_edges": {"r²SCAN+rVV10": {"top": {"ionisation_energy": 7.07, "electron_affinity": 2.72}, "bottom": {"ionisation_energy": 7.07, "electron_affinity": 2.72}, "gap": 4.34}, "one-shot HSE06": {"top": {"ionisation_energy": 7.81, "electron_affinity": 2.25}, "bottom": {"ionisation_energy": 7.81, "electron_affinity": 2.24}, "gap": 5.57}}, "the_crystal's_edges": {"r²SCAN+rVV10": {"top": {"ionisation_energy": 7.6, "electron_affinity": 2.74}, "bottom": {"ionisation_energy": 7.6, "electron_affinity": 2.74}, "gap": 4.86}, "one-shot HSE06": {"top": {"ionisation_energy": 8.36, "electron_affinity": 2.26}, "bottom": {"ionisation_energy": 8.36, "electron_affinity": 2.25}, "gap": 6.1}}}, "r²SCAN+rVV10_structure": {"about": "Coordinations are Hoppe's effective ones, with their weighted bond lengths. An anion's charge is Bader's, with its hydrogens'. A face's anions are those down to 1.2 Å under its outer layer of cations.", "space_group_within_0.05_A": "P-1", "its_cut_leaves_two_like_faces": true, "the_crystal": {"coordination": 6.9, "bond_A": 2.132, "bader_charge_e": 2.66, "anions": ["8 O on 3 cations at 2.10 Å, -1.33 e", "8 O on 4 cations at 2.17 Å, -1.34 e"]}, "layers_of_cations_from_the_top": {"coordination": [5.7, 6.9, 6.9, 5.7], "bond_A": [2.11, 2.131, 2.131, 2.11], "bader_charge_e": [2.63, 2.66, 2.66, 2.63]}, "spacings_between_them_A": [2.942, 2.94, 2.942], "their_changes_from_the_crystal's_percent": [0.3, 0.3, 0.3], "each_face's_anions_and_any_foreign_ones_inside": {"top": ["3 O on 2 cations at 1.98 Å, -1.25 e", "8 O on 3 cations at 2.15 Å, -1.33 e", "4 O on 4 cations at 2.17 Å, -1.34 e"], "bottom": ["3 O on 2 cations at 1.98 Å, -1.25 e", "8 O on 3 cations at 2.15 Å, -1.33 e", "4 O on 4 cations at 2.17 Å, -1.34 e"]}, "cell_A": [[7.254, 0.0, 0.0], [0.246, 12.332, 0.0], [0.0, 0.0, 25.2]], "fractional_positions": {"O": "0.9837 0.9177 0.7218; 0.3684 0.8155 0.7136; 0.0950 0.3222 0.7122; 0.2391 0.0945 0.7106; 0.7050 0.5768 0.7055; 0.7294 0.1146 0.7043; 0.2135 0.5970 0.7011; 0.4864 0.3330 0.6853; 0.7326 0.7764 0.6847; 0.4780 0.9936 0.6532; 0.9678 0.4967 0.6498; 0.4641 0.5217 0.6384; 0.1033 0.7815 0.6376; 0.9679 0.0319 0.6375; 0.8380 0.2868 0.6363; 0.2282 0.2010 0.6260; 0.4731 0.7381 0.6068; 0.5865 0.1510 0.5978; 0.8460 0.6490 0.5960; 0.7308 0.9106 0.5952; 0.2077 0.4087 0.5915; 0.2260 0.9404 0.5865; 0.7090 0.4392 0.5796; 0.2119 0.6059 0.5657; 0.9673 0.1582 0.5482; 0.4673 0.3270 0.5364; 0.9598 0.8205 0.5332; 0.9682 0.3555 0.5247; 0.4565 0.8518 0.5236; 0.3405 0.1130 0.5212; 0.5869 0.6161 0.5193; 0.7132 0.0195 0.5117; 0.9579 0.5715 0.4883; 0.0843 0.9748 0.4807; 0.3307 0.4780 0.4788; 0.2146 0.7392 0.4764; 0.7028 0.2354 0.4753; 0.7113 0.7704 0.4668; 0.2038 0.2640 0.4636; 0.7038 0.4328 0.4518; 0.4592 0.9850 0.4343; 0.9621 0.1518 0.4204; 0.4451 0.6505 0.4135; 0.4635 0.1822 0.4085; 0.9403 0.6803 0.4047; 0.8250 0.9419 0.4041; 0.0847 0.4399 0.4022; 0.1981 0.8529 0.3932; 0.4429 0.3898 0.3740; 0.8332 0.3041 0.3637; 0.7031 0.5591 0.3625; 0.5678 0.8094 0.3624; 0.2070 0.0692 0.3616; 0.7033 0.0942 0.3502; 0.1931 0.5972 0.3468; 0.9385 0.8145 0.3154; 0.1848 0.2579 0.3147; 0.4576 0.9938 0.2989; 0.9417 0.4763 0.2957; 0.9661 0.0141 0.2945; 0.4320 0.4963 0.2894; 0.5763 0.2686 0.2878; 0.3026 0.7753 0.2865; 0.6874 0.6733 0.2782", "Hf": "0.4820 0.6847 0.6819; 0.0064 0.1821 0.6815; 0.2102 0.9255 0.6778; 0.7646 0.9478 0.6776; 0.4672 0.1617 0.6743; 0.2276 0.4385 0.6735; 0.9458 0.6647 0.6718; 0.6968 0.4356 0.6622; 0.4861 0.0035 0.5678; 0.9809 0.5088 0.5625; 0.2313 0.7712 0.5618; 0.7363 0.2663 0.5597; 0.9549 0.9929 0.5572; 0.4405 0.4980 0.5547; 0.6950 0.7591 0.5519; 0.2003 0.2557 0.5511; 0.4708 0.3352 0.4489; 0.9762 0.8319 0.4481; 0.2306 0.0930 0.4453; 0.7162 0.5981 0.4428; 0.9348 0.3246 0.4403; 0.4398 0.8197 0.4383; 0.6902 0.0821 0.4375; 0.1850 0.5875 0.4322; 0.9743 0.1553 0.3379; 0.7253 0.9262 0.3282; 0.4435 0.1523 0.3264; 0.2039 0.4292 0.3257; 0.9064 0.6431 0.3224; 0.4609 0.6653 0.3222; 0.6646 0.4087 0.3185; 0.1891 0.9062 0.3181"}}, "run_times": ["a crystal's r²SCAN+rVV10 relaxation in VASP, with steps from PET-MAD, 2 runs (12 to 24 atoms): 473 to 482 s each on 16 vCPUs (AMD EPYC).", "a search of the faces with the learned potential PET-MAD, 2 runs (96 atoms): 336 to 684 s each on 16 vCPUs (AMD EPYC, Intel Xeon).", "a film's r²SCAN+rVV10 relaxation in VASP, with steps from PET-MAD (96 atoms): 1,232 s on 16 vCPUs (AMD EPYC).", "relaxations with the learned potential PET-MAD (96 atoms): 161 s on 8 vCPUs (AMD EPYC).", "a film's single points in VASP, in r²SCAN+rVV10, r²SCAN, PBEsol and the LDA, with Bader's charges by critic2 (96 atoms): 2,062 s on 16 vCPUs (AMD EPYC).", "a film's one-shot HSE06 single point in VASP, after one in r²SCAN+rVV10 (96 atoms): 4,722 s on 32 vCPUs (AMD EPYC).", "a crystal's single points in VASP, in r²SCAN+rVV10, r²SCAN, PBEsol and the LDA, with Bader's charges by critic2 (24 atoms): 330 s on 8 vCPUs (AMD EPYC).", "a crystal's one-shot HSE06 single point in VASP, after one in r²SCAN+rVV10, 2 runs (24 atoms): 238 to 517 s each on 16 vCPUs (AMD EPYC, Intel Xeon).", "a crystal's single points in VASP, in r²SCAN+rVV10, r²SCAN, PBEsol and the LDA, with Bader's charges by critic2, 2 runs (12 to 24 atoms): 176 to 325 s each on 16 vCPUs (AMD EPYC).", "a crystal's one-shot HSE06 single point in VASP, after one in r²SCAN+rVV10 (12 atoms): 135 s on 8 vCPUs (AMD EPYC)."]}